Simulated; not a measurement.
{"formula": "Y2RuIn3", "space_group": "P6_3/mmc", "property": "relaxed structure and formation energy", "method": {"name": "r²SCAN", "program": "dft", "known_error": "On alloys and other crystals with few anions or none in our tests, it missed measured formation enthalpies by 0.05 eV per atom and volumes by 1.5% on average. Its competing phases and elements may have used any of our builds. Put on one zero, their energies agreed within 0.13 meV per atom in nine of ten, but about one magnetic run in fifty ended in another state."}, "notes": ["A learned potential took the relaxation's first steps, and DFT finished it. No distortion of lower symmetry was looked for, except any that an order of spins or orbitals brings, so the crystal may be unstable against one.", "The hull is built from a list of measured and predicted phases of these elements, in the same method. Most of those were relaxed by a learned potential and then loosely by DFT, which in a few left the potential's cell as it was.", "In our tests the cohesive energies of 22 transition metals missed by 0.4 eV per atom on average, and a compound carries its elements' errors in proportion.", "The states at the Fermi level are averaged over about 0.1 eV.", "The formation energy is relative to hcp Y (ferromagnetic in r²SCAN, unlike the real metal; the moments lower that metal by about 40 meV per Y atom), hcp Ru and tetragonal In.", "Our list of phases has no other structure of this formula, so none was compared."], "caution": "Some of these results are doubtful; see the notes after them.", "values": {"formation_energy_eV_per_atom": -0.494, "energy_above_hull_meV_per_atom": 52, "cohesive_energy_eV_per_atom": 4.12, "band_gap_eV": 0.0, "states_at_fermi_level_per_eV_per_atom": 0.51, "unenhanced_sommerfeld_coefficient_mJ_per_K2_per_mol_of_atoms": 1.2, "density_g_per_cm3": 7.68, "volume_Å3_per_atom": 22.46, "magnetic_order": "none", "list_of_orders": [{"order": "parallel spins", "energy_meV_per_magnetic_atom": -1.2}, {"order": "no moments", "energy_meV_per_magnetic_atom": 0}], "dimensions_of_bonding": 3, "is_polar": false, "nearest_neighbours_Å": {"Ru–In": 2.83, "Y–In": 3.26}, "neighbours": {"Y": "9 In (3 at 3.26 and 6 at 3.43 Å), 3 Ru at 3.40 Å and 4 Y (3 at 3.50 and 1 at 3.62 Å)", "Ru": "6 In at 2.83 Å and 6 Y at 3.40 Å [icosahedron]", "In": "2 Ru at 2.83 Å, 4 In (2 at 2.88 and 2 at 2.94 Å) and 6 Y (2 at 3.26 and 4 at 3.43 Å) [icosahedron]"}, "lowest_mixture_of_other_formulas": [{"formula": "Y3RuIn5", "space_group": "P-62m", "share_of_atoms": 0.9, "formation_energy_eV_per_atom": -0.573, "structure_is_by_analogy": true}, {"formula": "YRu2", "space_group": "P6_3/mmc", "share_of_atoms": 0.1, "formation_energy_eV_per_atom": -0.314, "structure_is_from": "the Materials Project"}], "energy_above_that_mixture_meV_per_atom": 52}, "structure": {"cell": {"a": 5.823, "c": 9.178}, "sites": [["Y", "4f", "1/3", "2/3", 0.0527], ["Ru", "2a", 0, 0, 0], ["In", "6h", 0.8349, 0.6698, 0.25]], "relaxed_in": "r²SCAN", "before_relaxation": {"source": "a calculated one from the Alexandria database", "space_group": "P6_3/mmc", "cell": {"a": 5.858, "c": 9.21}, "sites": [["Y", "4f", "1/3", "2/3", 0.0534], ["Ru", "2a", 0, 0, 0], ["In", "6h", 0.8346, 0.6692, 0.25]]}}, "notes_on_the_results": {"notes": ["This is the lowest state found from eight collinear starts. The list's distances and energies, per Y, are from rougher runs with fewer k-points, on the structure relaxed from parallel spins. The differences below zero are too small for those runs to tell, and the lowest had no final run."]}, "run_times": {"relaxation_and_ground_state": ["The learned potential PET-MAD, first guess at the structure, which DFT may not use (12 atoms): 13 s on 4 vCPUs (AMD EPYC).", "r²SCAN single point, 9 runs (12 atoms): from 8 s (144 k-points, light settings) to 31 s (144 k-points, spin-polarised, light settings) on 4 vCPUs (AMD EPYC), summing to 3.1 min.", "r²SCAN single point, 4 runs (spin-polarised): from 24 s to 38 s (both of those: 12 atoms, 486 k-points) on 16 vCPUs (AMD EPYC), summing to 2.0 min.", "r²SCAN relaxation, 2 runs (12 atoms, 196 k-points, spin-polarised, 5 steps): 21 to 27 s each on 16 vCPUs (AMD EPYC).", "r²SCAN single point with band energies (12 atoms, 245 k-points, bands at 88 k-points): 11 s on 16 vCPUs (AMD EPYC).", "Together these used 61 vCPU-minutes."]}}